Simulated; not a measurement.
{"property": "how strain changes a point defect's energies", "host": "rock-salt TaC", "formula": "TaC", "defect": "vanadium on a site of Ta", "symbol": "V_Ta", "method": "Plane-wave PAW DFT, in a supercell of 128 sites with 6×6×6 k-points, Methfessel–Paxton smearing of 0.2 eV and the defect's own symmetry, at 0 K and without vibrations, dispersion or spin–orbit coupling. It started on that site and was rattled and relaxed, and no other site was searched. PBEsol relaxed the atoms to 0.005 eV/Å without strain, and to 0.01 at each strain of the series. r²SCAN and RPBE each moved the atoms again, without strain. Each method has its own lattice and elastic constants, and its cutoff's middle is 390 eV in PBEsol, 450 eV in r²SCAN and 390 eV in RPBE. Each relaxed cell was searched for lower electronic states of that symmetry. A strained one starts from the unstrained structure and magnetic order, so another form may come lower under strain. Dipoles come from the stress less the perfect supercell's, averaged over the defect's own symmetry.", "known_error": "On about 4×4×4 k-points the main method (PBEsol, or RPBE in Fe, Co and Ni) missed 63 measured volumes of solutes and vacancies in elemental metals by just over 25% of their mean size on average, with every clear sign right, which narrowly fails a mark that was set beforehand. It was worst in iron and for both vacancies that were checked, whose contractions came out about twice the measured ones. No compound was checked. The series' departures from straight lines depend on the k-mesh, and are unsure.", "definitions": "Strain and stress are positive in tension. The conventional cell's a lies along x and its b in the plane of x and y, and tensors are listed as xx, yy, zz, yz, xz and xy. The elastic dipole is minus the formation energy's slope in the strain, with the atoms' chemical potentials fixed. The relaxation volume is that energy's slope in the pressure, where 1 Å³ is 6.24 meV/GPa. It's the crystal's change of volume at a fixed number of sites. An atom's listed neighbours are only its nearest, and may leave out bonds that are over about a tenth longer. Under biaxial strain the crystal is a film on the named plane with a free face, and under uniaxial stress a bar along the named direction with free sides, both by linear elasticity.", "notes": [], "host_crystal": {"space_group": "Fm-3m", "a_b_c_Å": {"PBEsol": [4.439, 4.439, 4.439], "r²SCAN": [4.462, 4.462, 4.462], "RPBE": [4.495, 4.495, 4.495]}, "volume_per_atom_Å3": {"PBEsol": 10.93, "r²SCAN": 11.1, "RPBE": 11.36}, "bulk_modulus_GPa": {"PBEsol": 341, "r²SCAN": 336, "RPBE": 310}, "elastic_constants_in_PBEsol_GPa": {"C11": 774, "C12": 125, "C44": 185}}, "structure_in_PBEsol": {"point_group_within_0.04_Å": "m-3m", "in_words": "One V has 6 C at 2.18 Å, and lies on a site of Ta, which in the perfect crystal has 6 neighbours at a mean 2.22 Å.", "nearest_atoms_Å": ["V 0.00 0.00 0.00", "C 2.18 0.00 0.00", "C 0.00 0.00 -2.18", "C 0.00 0.00 2.18", "C 0.00 -2.18 0.00", "C 0.00 2.18 0.00", "C -2.18 0.00 0.00"]}, "change_in_the_cell's_moment_μB": {"PBEsol": 0.0, "r²SCAN": 1.3, "RPBE": 0.4}, "guest's_moment_μB": {"PBEsol": 0.0, "r²SCAN": 1.3, "RPBE": 0.4}, "Bader_charges_and_volumes_in_PBEsol": "V +1.44 e and 8.5 Å³; the perfect host's C -1.86 e and 10.9 Å³; the perfect host's Ta +1.86 e and 10.9 Å³", "elastic_dipole_eV": {"PBEsol": [-7.4, -7.4, -7.4, 0.0, 0.0, 0.0], "r²SCAN": [-5.4, -5.4, -5.4, 0.0, 0.0, 0.0], "RPBE": [-6.4, -6.4, -6.4, 0.0, 0.0, 0.0]}, "relaxation_volume_Å3": {"PBEsol": -3.5, "r²SCAN": -2.6, "RPBE": -3.3}, "slopes_of_the_formation_energy": {"meV_per_%_of_biaxial_strain": {"(0 0 1)": {"PBEsol": 124, "r²SCAN": 89, "RPBE": 106}}, "meV_per_%_of_strain_under_uniaxial_stress": {"[1 0 0]": {"PBEsol": 53, "r²SCAN": 38, "RPBE": 45}}}, "agreement_of_the_methods": "Each of the defect's volumes and slopes has 3 methods. Of the 3 that aren't close to zero, they agree on every sign, and their range is a median 28% of the largest size.", "series_in_PBEsol": {"hydrostatic_pressure": {"volume_change_%": [-1.5, 0.0, 1.5], "pressure_GPa": [5.29, 0.0, -4.95], "defect": {"change_in_formation_energy_meV": [-115, 0, 107], "mean_distance_from_V_to_its_6_nearest_C_Å": [2.172, 2.184, 2.198]}}, "biaxial_strain_on_(0 0 1)": {"strain_%": [-2.0, -1.0, 0.0, 1.0, 2.0], "stress_GPa": [-19.39, -9.12, 0.0, 8.07, 15.18], "volume_change_per_unit_strain": 1.68, "defect": {"change_in_formation_energy_meV": [-300, -136, 0, 112, 202], "mean_distance_from_V_to_its_6_nearest_C_Å": [2.156, 2.17, 2.184, 2.2, 2.215]}}, "uniaxial_stress_along_[1 0 0]": {"strain_%": [-1.0, 0.0, 1.0], "stress_GPa": [-7.78, 0.0, 7.0], "volume_change_per_unit_strain": 0.72, "defect": {"change_in_formation_energy_meV": [-60, 0, 47], "mean_distance_from_V_to_its_6_nearest_C_Å": [2.178, 2.184, 2.191]}}}, "run_times": ["PBEsol relaxation, in the DFT code (128 atoms): 65 s on 32 vCPUs (AMD EPYC).", "PBEsol relaxation and search for lower states of the perfect supercell, in the DFT code (128 atoms): 142 s on 32 vCPUs (Intel Xeon).", "PBEsol relaxation and search for lower states, in the DFT code (128 atoms): 288 s on 32 vCPUs (AMD EPYC).", "PBEsol relaxations and searches for lower states under strain of the perfect supercell, in the DFT code, 3 runs (128 atoms): 517 to 1,836 s each on 32 vCPUs (AMD EPYC, Intel Xeon).", "PBEsol relaxations and searches for lower states under strain, in the DFT code, 3 runs (128 atoms): 1,638 to 4,975 s each on 32 vCPUs (AMD EPYC, Intel Xeon).", "r²SCAN relaxation and search for lower states of the perfect supercell, in the DFT code (128 atoms): 193 s on 32 vCPUs (AMD EPYC).", "r²SCAN relaxation and search for lower states, in the DFT code (128 atoms): 319 s on 32 vCPUs (AMD EPYC).", "RPBE relaxation and search for lower states of the perfect supercell, in the DFT code (128 atoms): 167 s on 32 vCPUs (Intel Xeon).", "RPBE relaxation and search for lower states, in the DFT code (128 atoms): 495 s on 32 vCPUs (Intel Xeon)."]}